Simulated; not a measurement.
{"formula": "VNiP", "space_group": "Pnma", "property": "surface energy and work function", "of": {"face": "(0 0 1)", "termination": "V, with P at 0.30 Å beneath it as cut"}, "method": {"name": "r²SCAN on a slab", "program": "dft", "known_error": "In our r²SCAN tests on four faces of Fe and Ni, work functions were 0.25 to 1.0 eV too low, and Fe's mean surface energy matched measurement; other magnets' are untested."}, "notes": ["The slab was started in the crystal's magnetic order, and no other was tried at the face.", "The surface stress is rough: in our test on one face of a metal, it went from 0.8 to 1.9 N/m with the mesh and the thickness.", "The moments are sizes, for each element's outermost atoms, however deep those lie. Each is within a sphere whose radius is about 0.4 of its atom's shortest bond, so a change in that bond at the face changes the value by that alone.", "The cut breaks 29.2 V–Ni (2.71 to 2.78 Å), 19.5 V–P (2.55 to 2.56 Å), 9.7 Ni–P (2.23 Å) and 9.7 V–V (3.13 Å) bonds per nm², for the two new faces together.", "The slab is bare and stoichiometric. A learned potential (PET-OMat) chose its cut and starting positions, from which r²SCAN relaxed it. A reconstruction may have been missed, and no other thickness was tried."], "caution": "The crystal's structure or ground state is in some doubt; see the notes after the results.", "structure": {"cell": {"a": 5.85, "b": 3.515, "c": 6.807}, "sites": [["V", "4c", 0.0273, 0.25, 0.1686], ["Ni", "4c", 0.1437, 0.25, 0.5649], ["P", "4c", 0.2654, 0.25, 0.8748]], "relaxed_in": "r²SCAN", "starting_structure": "a calculated one from the Materials Project", "slab": {"atoms": 48, "thickness_A": 13.6, "surface_cell": {"a": 5.85, "b": 7.03, "gamma": 90.0}}}, "values": {"surface_energy_J_per_m2": 2.15, "work_function_eV": 4.14, "tensile_surface_stress_averaged_over_directions_N_per_m": 1.7, "outer_atoms_move_out_from_slab_middle_A": {"V": -0.16}, "moment_within_spheres_of_topmost_atoms_μB": {"V": 1.64}, "their_moment_within_spheres_in_the_crystal_μB": {"V": 1.28}}, "ground_state": {"method": "r²SCAN", "program": "dft", "energy_above_hull_meV_per_atom": 0, "magnetic_order": "antiferromagnetic"}, "notes_on_the_results": {"notes": ["The remaining notes are on the crystal's structure and ground state.", "Only some starts reach its moments, and DFT often gives such a metal moments that the real one lacks, so this one's may not be real."]}, "run_times": {"this_property": ["The learned potential PET-OMat, first guess at the structure, which DFT may not use (24 atoms): 8 s on 4 vCPUs (AMD EPYC).", "The learned potential PET-OMat, screening and relaxations of candidate slabs, 3 runs (at most 96 atoms): from 78 s to 2.8 min (both of those: 1 face) on 16 vCPUs, summing to 6.7 min.", "r²SCAN relaxation in a fixed cell, 3 runs (spin-polarised, cell with vacuum): from 89 s (48 atoms, 30 k-points, 5 steps) to 4.4 min (96 atoms, 16 k-points, 6 steps) on 16 vCPUs (AMD EPYC), summing to 7.8 min.", "r²SCAN single point, 6 runs (spin-polarised): from 69 s (24 atoms, 768 k-points) to 8.2 min (96 atoms, 36 k-points, cell with vacuum) on 16 vCPUs (AMD EPYC), summing to 17 min.", "Together these used 8.5 vCPU-hours.", "These runs were for 3 cuts of its faces together."]}}